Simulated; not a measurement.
{"formula": "Ag6IrCl12", "space_group": "R-3", "property": "Mössbauer parameters", "of": {"nucleus": "193Ir"}, "method": {"name": "r²SCAN+rVV10", "program": "dft", "known_error": "These runs use's own PAW data, which differ from the ground state's."}, "notes": ["Spin–orbit coupling is left out, which can move the gradients at and beside Ir. In our tests it moved some heavy elements' by next to nothing, and Bi's in Bi₂Se₃ by over half."], "caution": "The crystal's structure or ground state is in some doubt; see the notes after the results.", "values": {"sites": {"Ir": {"isomer_shift_mm_per_s": -1.36, "quadrupole_splitting_mm_per_s": 0.13, "Vzz_1e21_V_per_m2": 0.83, "asymmetry": 0, "Vzz_axis": "along c"}}}, "structure": {"cell": {"a": 11.165, "c": 11.838}, "sites": [["Ag", "18f", 0.0311, 0.2654, 0.6445], ["Ir", "3a", 0, 0, 0], ["Cl", "18f", 0.0143, 0.2, 0.382], ["Cl", "18f", 0.034, 0.1852, 0.8882]], "relaxed_in": "r²SCAN+rVV10", "starting_structure": "a calculated one from the Alexandria database"}, "ground_state": {"method": "r²SCAN+rVV10", "program": "dft", "energy_above_hull_meV_per_atom": 5, "magnetic_order": "none"}, "notes_on_the_results": {"notes": ["The parameters are for atoms at rest. Velocities are for the γ ray of 73 keV. The splitting has the sign of eQVzz, for the ground level's tabulated quadrupole moment Q of +751 mb (Stone, IAEA, INDC(NDS)-0833, 2021).", "At Ir, a coarser mesh of k-points changes the quadrupole splitting by 0.02 mm/s.", "By Löwdin's projections in the DFT code, Ir's d orbitals hold 7.52 electrons, and dxy + dx²−y² − (dxz + dyz)/2 − dz² is −0.01, with z along the axis of Vzz. These counts move charge from anions to cations, so they compare only between sites with like neighbours, and to about 0.03 electron. A positive imbalance makes Vzz more positive, but uneven p orbitals, which aren't counted, often outweigh it.", "The isomer shift is against Ir metal, from the density at the nucleus by a straight line that is fitted to the measured shifts of 7 sites. So few sites make the known error itself unsure, and five of them are complex ions, which we calculated in salts of our own choice.", "The remaining notes are on the crystal's structure and ground state.", "The crystal's relaxation moved far from the starting structure.", "In our runs, under 1% of the halogen-rich crystals that began from a measured structure were metals without moments. So the real crystal may distort, split its valences or take moments, and have a gap, though HSE06 seldom opened one in such a metal's own structure."]}, "run_times": {"this_property": ["r²SCAN+rVV10 single point with electric field gradients (19 atoms, 540 k-points): 20 s on 16 vCPUs (Intel Xeon).", "r²SCAN+rVV10 single point with electric field gradients on a coarser k-mesh as a check (19 atoms, 250 k-points): 2.0 min on 4 vCPUs (Intel Xeon).", "r²SCAN+rVV10 single point (19 atoms, 250 k-points): 32 s on 16 vCPUs (Intel Xeon).", "Together these used 22 vCPU-minutes."]}}